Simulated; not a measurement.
{"formula": "TiIr2", "space_group": "Cmmm", "property": "electric field gradients and quadrupole couplings", "method": {"name": "r²SCAN", "program": "dft", "known_error": "These runs use's own PAW data, which differ from the ground state's."}, "notes": ["The gradients are for atoms at rest. Vzz is the tensor's principal value of largest size. A coupling is the size of eQVzz/h, for the isotope's tabulated quadrupole moment Q (Stone, IAEA, INDC(NDS)-0833, 2021). A site's number counts its element's sites in the structure's order.", "Spin–orbit coupling is left out, which can move the gradients at and beside Ir. In our tests it moved some heavy elements' by next to nothing, and Bi's in Bi₂Se₃ by over half."], "caution": "Some of these results are doubtful; see the notes after them.", "structure": {"cell": {"a": 3.867, "b": 11.888, "c": 3.788}, "sites": [["Ti", "4i", 0, 0.3441, 0], ["Ir", "2a", 0, 0, 0], ["Ir", "2c", 0.5, 0, 0.5], ["Ir", "4j", 0, 0.1658, 0.5]], "relaxed_in": "r²SCAN", "starting_structure": "a guess, made by putting other elements into another crystal's structure, and relaxing or resizing it with learned potentials"}, "values": {"sites": {"Ti": {"Vzz_1e21_V_per_m2": -0.62, "asymmetry": 0.77, "isotope": "49Ti", "quadrupole_coupling_size_MHz": 3.7, "highest_NQR_line_MHz": 0.742}, "Ir1": {"Vzz_1e21_V_per_m2": -2.79, "asymmetry": 0.19, "Vzz_axis": "along c", "isotope": "191Ir", "quadrupole_coupling_size_MHz": 55.0, "highest_NQR_line_MHz": 27.7}, "Ir2": {"Vzz_1e21_V_per_m2": -9.19, "asymmetry": 0.05, "Vzz_axis": "along a", "isotope": "191Ir", "quadrupole_coupling_size_MHz": 181, "highest_NQR_line_MHz": 90.7}, "Ir3": {"Vzz_1e21_V_per_m2": -5.52, "asymmetry": 0.78, "Vzz_axis": "along b", "isotope": "191Ir", "quadrupole_coupling_size_MHz": 109, "highest_NQR_line_MHz": 59.8}}}, "ground_state": {"method": "r²SCAN", "program": "dft", "energy_above_hull_meV_per_atom": 1, "magnetic_order": "none"}, "notes_on_the_results": {"notes": ["At Ir1, a coarser mesh of k-points changes the gradient by 6%.", "By Löwdin's projections in the DFT code, Ir1's d orbitals hold 7.93 electrons, and dxy + dx²−y² − (dxz + dyz)/2 − dz² is +0.04, with z along the axis of Vzz; Ir2's d orbitals hold 7.94 electrons, and dxy + dx²−y² − (dxz + dyz)/2 − dz² is +0.01, with z along the axis of Vzz; Ir3's d orbitals hold 7.95 electrons, and dxy + dx²−y² − (dxz + dyz)/2 − dz² is +0.09, with z along the axis of Vzz. These counts move charge from anions to cations, so they compare only between sites with like neighbours, and to about 0.03 electron. A positive imbalance makes Vzz more positive, but uneven p orbitals, which aren't counted, often outweigh it.", "The gradient at Ir1, Ir2 and Ir3 is less sure than the known error says.", "At Ti, a coarser mesh of k-points may change the gradient by up to a quarter, or by 0.04 × 10²¹ V/m² where it is small."]}, "run_times": {"this_property": ["r²SCAN single point with electric field gradients (6 atoms, 4,500 k-points): 77 s on 4 vCPUs (Intel Xeon).", "r²SCAN single point with electric field gradients on a coarser k-mesh as a check (6 atoms, 2,112 k-points): 33 s on 4 vCPUs (Intel Xeon).", "r²SCAN single point (6 atoms, 972 k-points): 51 s on 4 vCPUs (Intel Xeon).", "Together these used 11 vCPU-minutes."]}}